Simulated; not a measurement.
{"formula": "TiAl3", "space_group": "I4/mmm", "property": "dilute substitutional solute", "of": {"solute": "In"}, "method": {"name": "r²SCAN supercell, relaxed in a fixed cell and corrected for its strain", "program": "dft", "known_error": "In pure non-magnetic metals, plain r²SCAN missed 22 measured heats of solution by 0.13 eV on average and up to 0.5, 32 changes of volume by 0.6 Å³ and up to 3.8, with transition metals' the worst, and 18 bindings with a vacancy by 0.07 eV and up to 0.2, and all three heats at saturation were 0.3 to 0.7 eV too high; no compound was checked."}, "notes": ["One atom of In took the place of one of Al or Ti in a supercell of 80 atoms that repeats every 8.6 Å, and the atoms were relaxed in the fixed cell. Each of seven unlike sites was calculated.", "An element's sites are numbered in the order in which the structure lists them."], "structure": {"cell": {"a": 3.853, "c": 33.607}, "sites": [["Ti", "4e", 0, 0, 0.0583], ["Ti", "4e", 0, 0, 0.3135], ["Al", "4c", 0, 0.5, 0], ["Al", "4d", 0, 0.5, 0.25], ["Al", "4e", 0, 0, 0.1873], ["Al", "4e", 0, 0, 0.4377], ["Al", "8g", 0, 0.5, 0.1236]], "relaxed_in": "r²SCAN", "starting_structure": "a calculated one from the Materials Cloud three-dimensional crystals database, as copied in the data set Massive Atomic Diversity"}, "values": {"replaces": "Al", "site": ["Al", "4d", 0, 0.5, 0.25], "heat_of_solution_from_its_element_eV": 0.36, "chemical_potential_of_the_replaced_atom_for_that_heat_from_its_element_eV": -0.34, "heat_of_solution_at_saturation_eV": 0.41, "change_of_volume_Å3_per_solute_atom": 6.6}, "ground_state": {"method": "r²SCAN", "program": "dft", "energy_above_hull_meV_per_atom": 0, "magnetic_order": "none"}, "notes_on_the_results": {"notes": ["Its heat of solution on Al2 is 0.36 eV, counted from tetragonal In (space group I4/mmm). That is for the growth of the host that favours the solute most, with a chemical potential, counted from the element at 0 K, of −0.34 eV for Al, in equilibrium with solid TiAl₂ from the Materials Project. The heat would be 0.38 eV on Al5, 0.48 eV on Al3, 0.58 eV on Al1, 0.58 eV on Al4, 1.48 eV on Ti2 and 1.82 eV on Ti1, in the growth that favours each. So those differences needn't be site preferences. The In prefers the site of Al2 to that of Ti2 by 2.15 eV where the host is grown poorest in Al, and the site of Al2 to that of Ti2 by 0.78 eV where it is poorest in Ti. At saturation the heat on Al2 is 0.41 eV, with chemical potentials, counted from the elements at 0 K, of 0.00 eV for In and −0.29 eV for Al, in equilibrium with elemental In and solid Ti₂In₅ from the Materials Project. The higher the heat at saturation, the less dissolves.", "With the In on Al2, relaxing moves the nearest atoms: 8 Al by 0.06 Å outwards; 4 Ti by 0.04 Å outwards. The In stays on the site, and as nearest neighbours has 8 Al at 2.79 to 2.91 Å and 4 Ti at 2.91 Å. By the cell's stress and the host's bulk modulus, each atom of In would swell the crystal by 6.6 Å³, or 42% of a mean atom's volume. This state has no moments, and no run started with one on the solute.", "On Al5 the In would change the volume by +6.8 Å³, and has 8 Al at 2.79 to 2.94 Å and 4 Ti at 2.90 to 2.96 Å. On Al3 it would change the volume by +7.4 Å³, and has 4 Ti at 2.78 Å and 8 Al at 2.92 Å. On Al1 it would change the volume by +7.0 Å³, and has 8 Al at 2.78 to 2.90 Å and 4 Ti at 2.80 Å. On Al4 it would change the volume by +7.5 Å³, and has 4 Ti at 2.78 Å and 8 Al at 2.88 Å. On Ti2 it would change the volume by +10.2 Å³, and has 12 Al at 2.82 to 2.95 Å.", "No site between the atoms was calculated. Each cell was relaxed again after the In had been pushed 0.3 Å off its place, so that no symmetry could hold it. That gained no more than 0.02 eV. A lower form may still have been missed. Zero-point motion and the entropy of vibrations are left out."]}, "run_times": {"this_property": ["Choice of a supercell: 3 s on 16 vCPUs (AMD EPYC).", "r²SCAN single point, 17 runs: from 40 s (16 atoms, 700 k-points) to 4.9 min (80 atoms, 140 k-points) on 16 vCPUs (AMD EPYC), summing to 43 min.", "r²SCAN relaxation in a fixed cell, 21 runs (80 atoms, 18 k-points): from 34 s (4 steps) to 92 s (6 steps) on 16 vCPUs (AMD EPYC), summing to 24 min.", "Together these used 18 vCPU-hours.", "Its runs, timed or not, include those on the perfect crystal, but not any shared ones behind its elements' energies and its competing phases."]}}